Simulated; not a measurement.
{"formula": "CuSnAsSe3", "space_group": "P2_1/m", "property": "band gap", "method": {"name": "HSE06, without phonons or spin–orbit coupling, but for the values that name the coupling", "program": "dft", "known_error": "In our tests on 80 compounds of Cu or Ag, HSE06 missed the measured gap by 0.35 eV on average, and was usually too narrow."}, "notes": ["HSE06's band edges were sought on its k-mesh, at points where the ground state's bands lie at or near their edges, and where its own levels pointed to a narrower gap. So a place that symmetry doesn't fix is usually taken from those bands, and is only rough.", "The change that spin–orbit coupling makes to the gap is from HSE06 made self-consistent with it.", "Coordinates of k are in the reciprocal axes of the conventional cell."], "values": {"band_gap_eV": 0.77, "gap_type": "indirect", "valence_top_at": "near k = (0.14, 0.06, −0.36)", "conduction_bottom_at": "near k = (0.16, 0, −0.45)", "least_direct_gap_eV": 0.84, "least_direct_gap_at": "near k = (0.13, 0, −0.24)", "band_gap_with_spin_orbit_eV": 0.75, "least_direct_gap_with_spin_orbit_eV": 0.81}, "structure": {"cell": {"a": 8.428, "b": 3.877, "c": 8.925, "beta": 100.17}, "sites": [["Cu", "2e", 0.0647, 0.25, 0.0863], ["Sn", "2e", 0.1861, 0.25, 0.7678], ["As", "2e", 0.6726, 0.25, 0.619], ["Se", "2e", 0.1211, 0.25, 0.3634], ["Se", "2e", 0.5842, 0.25, 0.3453], ["Se", "2e", 0.769, 0.25, 0.9921]], "relaxed_in": "r²SCAN", "starting_structure": "a calculated one from the Alexandria database"}, "ground_state": {"method": "r²SCAN", "program": "dft", "energy_above_hull_meV_per_atom": 125, "band_gap_eV": 0.48, "band_gap_with_spin_orbit_eV": 0.46, "magnetic_order": "none"}, "notes_on_the_results": {"notes": ["At their nearest, the two edges' k-points lie 0.11 Å⁻¹ apart."]}, "run_times": {"this_property": ["HSE06 single point with band energies, 2 runs (12 atoms): 15 s (12 k-points, bands at 3 k-points) and 51 s (70 k-points, bands at 11 k-points) on 16 vCPUs (AMD EPYC).", "HSE06 single point (12 atoms, 70 k-points): 29 s on 16 vCPUs (AMD EPYC).", "HSE06+SOC single point with band energies (12 atoms, 12 k-points, bands at 3 k-points): 83 s on 32 vCPUs (AMD EPYC).", "Together these used 70 vCPU-minutes."]}}